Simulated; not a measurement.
{"formula": "La3IrNSe", "space_group": "P2_1/m", "property": "optical response and colour of a metal", "method": {"name": "r²SCAN+rVV10", "program": "dft", "known_error": "In our tests on 21 metals, its reflectance near 633 nm missed the measured one by 4 percentage points in the median, but by 19 to 28 in copper, TiN and AuAl₂, and in an earlier test by 38 in VN."}, "notes": ["The spectrum is that of independent particles, without local fields or spin–orbit coupling. The free electrons' damping isn't calculated, but taken as 0.1 eV. The transitions between bands are smeared by 0.1 eV, and their lifetimes, which would smooth peaks and dips, are left out.", "A reflectance is a flat surface's at normal incidence, and the colour is that of its mirror reflection in daylight. They and ε are means over polarisations. The film is free-standing and has that mean ε, and the sunlight is AM1.5G. The sphere is far smaller than the wavelength, and a value for a range is a mean over photon energy.", "r²SCAN+rVV10 misplaces the f levels of La, so the transitions from or to them are unreliable.", "The lowest plasmon is taken as the first energy at which ε₁ rises through zero with an ε₂ under 2, or under 5 if that zero is sharp. The strongest peak of energy loss can lie far higher. Over 8 eV ε₁ often grazes zero, so the plasmon can be many eV wide, and another zero could have counted. Its energy hasn't been tested against measurement."], "structure": {"cell": {"a": 8.819, "b": 4.112, "c": 9.366, "beta": 100.17}, "sites": [["La", "2e", 0.0809, 0.25, 0.3558], ["La", "2e", 0.3286, 0.25, 0.9921], ["La", "2e", 0.619, 0.25, 0.3445], ["Ir", "2e", 0.1497, 0.25, 0.6566], ["N", "2e", 0.5873, 0.25, 0.1002], ["Se", "2e", 0.6669, 0.25, 0.7087]], "relaxed_in": "r²SCAN+rVV10", "starting_structure": "a calculated one from the Alexandria database"}, "values": {"unscreened_plasma_energy_of_free_electrons_eV": 2.16, "least_unscreened_plasma_energy_over_polarisations_eV": 1.76, "polarisation_of_plasmon_and_onset": "in the direction in which the crystal conducts best", "lowest_plasmon_eV": 12.26, "interband_onset_eV": null, "reflectance_percent": {"450 nm": 36, "550 nm": 30, "633 nm": 30, "650 nm": 30}, "permittivity_at_633_nm": {"ε1": 9.3, "ε2": 5.3}, "interband_ε2": {"0.5 eV": 6.9, "0.75 eV": 9.1, "1 eV": 7.1, "1.25 eV": 5.3, "1.5 eV": 3.9, "2 eV": 5.4, "3 eV": 9.3, "5 eV": 8.8}, "colour_CIELAB": {"L*": 62, "a*": 1, "b*": -6, "C*": 6}, "sunlight_absorbed_by_an_opaque_piece_percent": 69, "daylight_through_a_10_nm_film_percent": 52, "width_of_hyperbolic_range_eV": 0.0, "absorption_of_a_small_sphere_in_water_um2_per_um3": {"400 to 700 nm": 8.0, "700 to 1350 nm": 5.5}, "mean_interband_ε2_from_800_to_2500_nm": 6.5}, "ground_state": {"method": "r²SCAN+rVV10", "program": "dft", "energy_above_hull_meV_per_atom": 123, "magnetic_order": "none"}, "notes_on_the_results": {"notes": ["The free electrons' plasma energy is 2.16 eV (2.4 along b, 2.3 at 21° from a and 1.8 at 11° from c). The plasmon is given for light polarised in the direction in which the crystal conducts best. That polarisation's ε₁ first rises through zero at 0.59 eV, but with an ε₂ of 5.1 that is too damped to count as a plasmon. The lowest zero that is sharp, or has little loss, is the plasmon at 12.26 eV.", "Up to 8 eV, the mean ε₂ of the transitions between bands has local peaks of 9.6 at 0.8 eV, 13 at 3.5 eV and 10 at 4.6 eV. For light polarised in the direction in which the crystal conducts best, the ε₂ of the transitions between bands is already over 1 at 0.3 eV, the lowest energy that is looked at, so no onset is given. A clear window, in which it stays under 1 just above the plasmon, is looked for only where the plasmon lies under 5 eV.", "At 633 nm, depending on the polarisation, the reflectance runs from 28 to 34%, a contrast of 7 points by the unrounded values.", "Between 0.5 and 5 eV, a small sphere of it in water absorbs with its most prominent peak at 1.00 eV, where its cross-section for each volume is 7.9 μm² per μm³ and ε is 1.8 + 5.3i for the polarisation that absorbs most. By 5 eV that cross-section has risen further, to 49. The sphere's plasmon needs ε₁ near −3.5 and a small ε₂.", "From 5.11 eV to 6.55 eV, ε₁ is negative for one polarisation and positive for another, and that is the widest of several such stretches. But to count as hyperbolic it has to be larger in size than ε₂ in both, and no such range is 0.05 eV wide. Within that stretch it comes nearest at 5.72 eV, where ε is −0.61 + 6.1i along b and 0.66 + 6.7i at 22° from c."]}, "run_times": {"this_property": ["r²SCAN+rVV10 single point with independent-particle optics (12 atoms, 180 k-points, 245 bands, k·p interpolation between the k-points): 74 s on 16 vCPUs (AMD EPYC)."]}}